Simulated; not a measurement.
{"formula": "Ba2SnS4", "space_group": "P2_1/c", "property": "phonon spectrum", "method": {"name": "harmonic phonons by finite displacements in r²SCAN+rVV10", "program": "The DFT code for the forces and phonopy 4.13 for the interpolation, with our own scripts for the force constants and sums", "known_error": "In our tests of r²SCAN on insulators without moments, the highest optical frequency at Γ, without any longitudinal shift, was typically 1.3% from the measured one (91 crystals) and the entropy at 298 K 1.2% (62), with nine in ten within about 6 and 4%, but one soft polar mode was 30% too low."}, "notes": ["The force constants are from frozen waves at 8 distinct wavevectors, on a superlattice that is at least 16 Å across.", "The LO–TO splitting is from Born charges and ε∞ found by perturbation theory with r²SCAN.", "The optical frequencies at Γ are without the shift of the longitudinal modes.", "The sums over the modes are given whether or not the crystal survives to each temperature, and leave out anharmonicity and thermal expansion.", "An instability between the calculated wavevectors could be missed, as could a weak one to a uniform strain.", "The Debye temperature is that of a Debye spectrum with the same mean frequency, and can lie far from the usual one, which rests on the sound waves.", "The dispersion's lines are in the reciprocal axes of the conventional cell, and run from Γ up to the wave that doubles the primitive cell. A point with * is interpolated, which is least sure for the lowest branches, and can make a real mode imaginary. At ζ = 0 the longitudinal modes have their shift for that direction.", "Wavevectors q are in the reciprocal axes of the conventional cell.", "The values leave out spin–orbit coupling.", "The remaining notes are on the crystal's structure and ground state.", "The gap in r²SCAN+rVV10 is typically 20 to 30% too narrow, by our tests."], "values": {"has_imaginary_modes": false, "highest_frequency_cm-1": 386, "optical_frequencies_at_gamma_cm-1": [32, 37, 40, 50, 54, 57, 58, 60, 61, 62, 62, 64, 70, 71, 72, 73, 78, 78, 83, 85, 85, 85, 88, 90, 90, 93, 98, 102, 102, 102, 104, 107, 112, 114, 114, 118, 129, 130, 130, 135, 136, 141, 142, 147, 148, 160, 163, 168, 169, 180, 181, 186, 186, 189, 193, 196, 196, 200, 203, 210, 211, 219, 219, 226, 231, 329, 330, 331, 332, 337, 342, 346, 346, 351, 359, 359, 363, 369, 379, 381, 382], "highest_longitudinal_frequency_at_gamma_cm-1": 383, "frequencies_at_zone_boundary_cm-1": {"q = (1/2, 1/2, 1/2)": [19, 19, 44, 44, 46, 46, 47, 47, 57, 57, 63, 63, 64, 64, 66, 66, 70, 70, 76, 76, 79, 79, 81, 81, 87, 87, 90, 90, 98, 98, 100, 100, 103, 103, 115, 115, 117, 117, 119, 119, 130, 130, 133, 133, 143, 143, 149, 149, 162, 162, 179, 179, 180, 180, 184, 184, 188, 188, 193, 193, 203, 203, 212, 212, 222, 222, 232, 232, 330, 330, 333, 333, 344, 344, 344, 344, 356, 356, 363, 363, 372, 372, 386, 386], "q = (1/2, 1/2, 0)": [20, 20, 38, 38, 46, 46, 52, 52, 55, 55, 59, 59, 64, 64, 67, 67, 69, 69, 73, 73, 77, 77, 83, 83, 90, 90, 97, 97, 99, 99, 102, 102, 103, 103, 108, 108, 118, 118, 122, 122, 129, 129, 135, 135, 142, 142, 148, 148, 164, 164, 179, 179, 182, 182, 183, 183, 190, 190, 192, 192, 195, 195, 214, 214, 220, 220, 233, 233, 330, 330, 335, 335, 341, 341, 348, 348, 356, 356, 361, 361, 371, 371, 386, 386], "q = (0, 0, 1/2)": [24, 24, 29, 29, 46, 46, 54, 54, 54, 54, 57, 57, 65, 65, 67, 67, 70, 70, 74, 74, 77, 77, 83, 83, 85, 85, 91, 91, 93, 93, 101, 101, 105, 105, 109, 109, 115, 115, 129, 129, 133, 133, 136, 136, 143, 143, 148, 148, 160, 160, 170, 170, 180, 180, 189, 189, 193, 193, 200, 200, 204, 204, 214, 214, 220, 220, 230, 230, 331, 331, 332, 332, 341, 341, 346, 346, 353, 353, 366, 366, 379, 379, 383, 383], "q = (1/2, 0, 1/2)": [27, 27, 39, 39, 47, 47, 54, 54, 57, 57, 61, 61, 64, 64, 65, 65, 70, 70, 75, 75, 78, 78, 83, 83, 88, 88, 93, 93, 96, 96, 98, 98, 104, 104, 112, 112, 117, 117, 120, 120, 130, 130, 132, 132, 140, 140, 151, 151, 162, 162, 175, 175, 179, 179, 186, 186, 189, 189, 203, 203, 205, 205, 212, 212, 221, 221, 231, 231, 330, 330, 333, 333, 339, 339, 351, 351, 354, 354, 366, 366, 375, 375, 383, 383], "q = (1/2, 0, 0)": [33, 39, 40, 41, 43, 46, 48, 50, 56, 58, 59, 62, 63, 64, 67, 69, 71, 71, 73, 76, 76, 79, 79, 81, 86, 90, 92, 92, 96, 99, 99, 100, 108, 108, 109, 111, 112, 117, 119, 125, 129, 131, 132, 133, 137, 142, 151, 151, 162, 168, 172, 175, 177, 179, 184, 185, 187, 192, 197, 203, 204, 205, 212, 215, 218, 220, 226, 237, 330, 331, 334, 334, 339, 340, 346, 352, 357, 360, 360, 367, 371, 375, 382, 384], "q = (0, 1/2, 0)": [34, 34, 40, 40, 45, 45, 49, 49, 56, 56, 57, 57, 63, 63, 66, 66, 72, 72, 74, 74, 77, 77, 84, 84, 87, 87, 90, 90, 95, 95, 102, 102, 110, 110, 114, 114, 116, 116, 119, 119, 127, 127, 137, 137, 141, 141, 148, 148, 162, 162, 172, 172, 180, 180, 189, 189, 193, 193, 195, 195, 206, 206, 210, 210, 221, 221, 230, 230, 330, 330, 334, 334, 342, 342, 346, 346, 359, 359, 366, 366, 372, 372, 384, 384], "q = (0, 1/2, 1/2)": [38, 38, 40, 40, 44, 44, 48, 48, 52, 52, 56, 56, 60, 60, 68, 68, 72, 72, 78, 78, 78, 78, 83, 83, 90, 90, 93, 93, 99, 99, 101, 101, 106, 106, 111, 111, 115, 115, 117, 117, 127, 127, 137, 137, 138, 138, 152, 152, 165, 165, 169, 169, 182, 182, 186, 186, 192, 192, 195, 195, 206, 206, 212, 212, 220, 220, 232, 232, 330, 330, 332, 332, 343, 343, 345, 345, 356, 356, 369, 369, 370, 370, 385, 385]}, "dispersion_cm-1": {"(ζ, 0, 0)": {"ζ = 0": [0, 0, 0, 32, 37, 40, 50, 54, 58, 58, 60, 62, 62, 64, 65, 70, 71, 73, 74, 78, 80, 83, 85, 85, 85, 88, 90, 90, 93, 98, 101, 102, 103, 104, 112, 114, 114, 115, 118, 129, 130, 130, 135, 136, 141, 142, 147, 148, 160, 167, 169, 171, 180, 186, 186, 189, 191, 193, 196, 200, 203, 205, 210, 211, 219, 226, 230, 231, 329, 330, 331, 335, 337, 342, 345, 351, 354, 359, 360, 369, 374, 379, 381, 382], "ζ = 1/4*": [21, 23, 31, 34, 42, 48, 50, 51, 55, 56, 57, 62, 62, 64, 69, 69, 72, 73, 74, 76, 79, 79, 82, 83, 84, 90, 90, 94, 94, 96, 101, 102, 107, 107, 110, 110, 112, 119, 119, 128, 129, 130, 134, 135, 138, 141, 150, 150, 160, 167, 171, 173, 180, 181, 185, 186, 190, 193, 196, 203, 203, 205, 210, 213, 220, 221, 228, 235, 329, 330, 333, 334, 338, 341, 346, 351, 355, 359, 360, 370, 371, 377, 382, 383], "ζ = 1/2": [33, 39, 40, 41, 43, 46, 48, 50, 56, 58, 59, 62, 63, 64, 67, 69, 71, 71, 73, 76, 76, 79, 79, 81, 86, 90, 92, 92, 96, 99, 99, 100, 108, 108, 109, 111, 112, 117, 119, 125, 129, 131, 132, 133, 137, 142, 151, 151, 162, 168, 172, 175, 177, 179, 184, 185, 187, 192, 197, 203, 204, 205, 212, 215, 218, 220, 226, 237, 330, 331, 334, 334, 339, 340, 346, 352, 357, 360, 360, 367, 371, 375, 382, 384]}, "(0, ζ, 0)": {"ζ = 0": [0, 0, 0, 32, 37, 40, 50, 56, 57, 58, 60, 61, 62, 62, 64, 71, 72, 73, 74, 78, 78, 83, 85, 85, 85, 88, 90, 90, 98, 101, 102, 102, 102, 104, 107, 112, 114, 115, 118, 129, 130, 130, 135, 136, 141, 142, 147, 148, 163, 164, 167, 169, 181, 186, 186, 189, 193, 196, 196, 200, 203, 208, 210, 212, 219, 222, 226, 231, 329, 330, 332, 337, 337, 344, 345, 346, 359, 359, 363, 369, 371, 379, 381, 382], "ζ = 1/4*": [20, 23, 30, 35, 40, 43, 50, 53, 56, 58, 59, 61, 62, 62, 63, 70, 70, 72, 75, 76, 80, 82, 84, 84, 85, 87, 90, 95, 95, 98, 99, 103, 105, 107, 110, 113, 116, 117, 118, 125, 127, 130, 133, 139, 141, 141, 148, 148, 162, 163, 170, 171, 181, 183, 187, 190, 191, 194, 197, 199, 203, 208, 210, 211, 220, 221, 228, 231, 329, 330, 332, 335, 340, 344, 344, 346, 358, 359, 363, 369, 369, 376, 383, 383], "ζ = 1/2": [34, 34, 40, 40, 45, 45, 49, 49, 56, 56, 57, 57, 63, 63, 66, 66, 72, 72, 74, 74, 77, 77, 84, 84, 87, 87, 90, 90, 95, 95, 102, 102, 110, 110, 114, 114, 116, 116, 119, 119, 127, 127, 137, 137, 141, 141, 148, 148, 162, 162, 172, 172, 180, 180, 189, 189, 193, 193, 195, 195, 206, 206, 210, 210, 221, 221, 230, 230, 330, 330, 334, 334, 342, 342, 346, 346, 359, 359, 366, 366, 372, 372, 384, 384]}, "(0, 0, ζ)": {"ζ = 0": [0, 0, 0, 32, 37, 40, 50, 54, 58, 58, 60, 61, 62, 62, 64, 70, 71, 73, 73, 78, 80, 83, 85, 85, 86, 88, 90, 90, 93, 98, 101, 102, 103, 104, 107, 112, 114, 114, 129, 130, 130, 130, 135, 137, 141, 142, 148, 149, 160, 165, 167, 169, 180, 183, 186, 189, 193, 196, 196, 200, 203, 210, 211, 212, 219, 225, 226, 231, 329, 330, 331, 336, 337, 342, 345, 346, 351, 359, 360, 369, 379, 381, 382, 383], "ζ = 1/4*": [12, 16, 30, 34, 35, 41, 50, 54, 54, 58, 59, 60, 63, 64, 65, 69, 69, 72, 76, 77, 80, 82, 83, 84, 84, 86, 91, 92, 93, 96, 98, 102, 105, 106, 106, 111, 113, 116, 129, 129, 131, 132, 136, 136, 142, 143, 148, 148, 160, 163, 169, 170, 180, 181, 188, 189, 192, 195, 199, 199, 203, 207, 212, 213, 219, 222, 228, 231, 330, 330, 331, 334, 339, 342, 346, 346, 351, 356, 363, 368, 378, 380, 383, 383], "ζ = 1/2": [24, 24, 29, 29, 46, 46, 54, 54, 54, 54, 57, 57, 65, 65, 67, 67, 70, 70, 74, 74, 77, 77, 83, 83, 85, 85, 91, 91, 93, 93, 101, 101, 105, 105, 109, 109, 115, 115, 129, 129, 133, 133, 136, 136, 143, 143, 148, 148, 160, 160, 170, 170, 180, 180, 189, 189, 193, 193, 200, 200, 204, 204, 214, 214, 220, 220, 230, 230, 331, 331, 332, 332, 341, 341, 346, 346, 353, 353, 366, 366, 379, 379, 383, 383]}}, "density_of_states": {"bin_width_cm-1": 20, "percent_of_modes": [0, 4, 9, 13, 10, 10, 7, 4, 5, 8, 6, 4, 0, 0, 0, 0, 5, 7, 5, 2]}, "mean_frequency_cm-1": 164, "mean_frequency_by_element_cm-1": {"Ba": 80, "Sn": 152, "S": 209}, "debye_temperature_of_the_mean_frequency_K": 314, "widest_gap_cm-1": 92, "branch_groups": [{"branches": 48, "range_cm-1": [0, 152], "kinetic_energy_percent": {"Ba": 48, "S": 34, "Sn": 18}}, {"branches": 20, "range_cm-1": [159, 237], "kinetic_energy_percent": {"S": 91}}, {"branches": 16, "range_cm-1": [329, 386], "kinetic_energy_percent": {"S": 83, "Sn": 16}}], "zero_point_energy_meV_per_atom": 30.5, "vibrational_free_energy_meV_per_atom": {"50 K": 29, "100 K": 24, "200 K": 1, "298 K": -32, "600 K": -178, "1000 K": -430}, "vibrational_entropy_J_per_K_mol_atoms": {"50 K": 6.0, "100 K": 14.9, "200 K": 28.2, "298 K": 37.2, "600 K": 54.0, "1000 K": 66.6}, "isochoric_heat_capacity_J_per_K_mol_atoms": {"50 K": 9.4, "100 K": 16.3, "200 K": 21.6, "298 K": 23.3, "600 K": 24.5, "1000 K": 24.8}, "isochoric_specific_heat_at_298_K_J_per_g_K": 0.312, "mean_on_site_force_constant_N_per_m": {"Ba": 63, "Sn": 252, "S": 102}, "rms_displacement_along_one_axis_at_298_K_Å": {"Ba": 0.129, "Sn": 0.111, "S": 0.131}, "rms_displacement_along_one_axis_at_0_K_Å": {"Ba": 0.044, "Sn": 0.04, "S": 0.059}, "rms_displacement_by_axis_at_298_K_Å": {"Ba": {"a": 0.133, "b": 0.135, "c": 0.116}, "Sn": {"a": 0.118, "b": 0.112, "c": 0.102}, "S": {"a": 0.137, "b": 0.131, "c": 0.121}}}, "structure": {"cell": {"a": 8.543, "b": 8.488, "c": 11.998, "beta": 112.59}, "sites": [["Ba", "4e", 0.0434, 0.2018, 0.3519], ["Ba", "4e", 0.4289, 0.1264, 0.1653], ["Sn", "4e", 0.2991, 0.6871, 0.9901], ["S", "4e", 0.0885, 0.6142, 0.4422], ["S", "4e", 0.2425, 0.0167, 0.6089], ["S", "4e", 0.2711, 0.5979, 0.7944], ["S", "4e", 0.4291, 0.1931, 0.9026]], "relaxed_in": "r²SCAN+rVV10", "starting_structure": "a calculated one from the Materials Project"}, "ground_state": {"method": "r²SCAN+rVV10", "program": "dft", "energy_above_hull_meV_per_atom": 0, "magnetic_order": "none"}, "notes_on_the_results": {"notes": ["The zone's boundary is listed only where a wave doubles the cell. The softest mode there has 51% of its kinetic energy on Ba, 30% on S and 19% on Sn. S moves furthest."]}, "run_times": {"this_property": ["r²SCAN+rVV10 single point, 190 runs: from 29 s (28 atoms, 48 k-points) to 98 s (56 atoms, 24 k-points) on 16 vCPUs (AMD EPYC), summing to 3.1 h.", "r²SCAN DFPT permittivity and Born charges with their ground state (28 atoms, 24 k-points, further k-points of its own for the field's response): 51 s on 16 vCPUs (AMD EPYC).", "phonopy, phonon spectrum and thermal properties from given force constants (28 atoms): 7 s on 4 vCPUs (AMD EPYC).", "phonopy, phonon density of states from given force constants (28 atoms): 3 s on 4 vCPUs (AMD EPYC).", "phonopy, phonon dispersion from given force constants (28 atoms): 2 s on 4 vCPUs (AMD EPYC).", "Together these used 50 vCPU-hours."]}}